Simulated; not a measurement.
{"formula": "Sr2P2Se6", "space_group": "P2_1/c", "property": "Seebeck coefficient against doping and temperature", "of": {"carriers": "electrons"}, "method": {"name": "Boltzmann equation at a constant relaxation time, on r²SCAN's bands with spin–orbit coupling and without rVV10", "program": "The DFT code and BoltzTraP2 26.3.1", "known_error": "In our only tests with gaps over 1 eV in r²SCAN, on three oxides and TiCoSb, whose gaps reach 2.2 eV, it fell short of all 14 measured coefficients, typically by a third. Our checks add no k-points between the lines that a note describes, so a value can occasionally be off by several times what they show, above all where many bands cross near an edge, as in a supercell."}, "notes": ["Each mass is that of one parabolic band with as many electrons and the same conductivity or Seebeck coefficient.", "The values without an axis are for grains of all orientations side by side. In so low a symmetry the axes are the conductivity's principal ones, which are found anew at each doping and temperature.", "While one sign of carrier conducts, the coefficient depends on how the relaxation time changes with energy, and not on its length. The second set of values has scattering in proportion to the density of states, which in doped crystals missed measurements by more, nearly always falling short, and sometimes had the wrong sign.", "The highest power factor is sought among the dopings of 10¹⁷ to 10²¹ per cm³ that give the coefficient the carriers' own sign, and leave the Fermi level within 0.5 eV of the gap.", "Doping only moves the Fermi level in the static crystal's bands, which is crude at 10²¹ per cm³. Phonon drag and polarons are left out, and whether the crystal can be so doped or so heated isn't calculated.", "The remaining notes are on the crystal's structure and ground state.", "The gap in r²SCAN+rVV10 is typically 20 to 30% too narrow, by our tests."], "values": {"net_doping_per_cm3": [1e+18, 1e+19, 1e+20, 1e+21], "seebeck_coefficient_microvolt_per_K": {"300 K": [-622, -424, -231, -80], "600 K": [-708, -510, -313, -129], "900 K": [-747, -549, -351, -157]}, "seebeck_coefficient_with_scattering_by_density_of_states_microvolt_per_K": {"300 K": [-572, -374, -182, -33], "600 K": [-656, -457, -261, -89], "900 K": [-708, -510, -313, -129]}, "seebeck_coefficient_by_axis_microvolt_per_K": {"best conducting": {"300 K": [-617, -419, -228, -80], "600 K": [-705, -507, -310, -127], "900 K": [-744, -546, -348, -154]}, "second": {"300 K": [-619, -420, -224, -87], "600 K": [-719, -520, -322, -126], "900 K": [-760, -562, -349, -176]}, "third": {"300 K": [-651, -452, -257, -74], "600 K": [-709, -511, -315, -143], "900 K": [-746, -548, -364, -149]}}, "conductivity_over_relaxation_time_1e18_per_ohm_m_s": {"300 K": [0.022, 0.21, 2.1, 17], "600 K": [0.017, 0.17, 1.7, 14], "900 K": [0.014, 0.14, 1.4, 12]}, "conductivity_over_relaxation_time_by_axis_1e18_per_ohm_m_s": {"best conducting": {"300 K": [0.045, 0.45, 4.3, 34], "600 K": [0.035, 0.35, 3.4, 29], "900 K": [0.028, 0.28, 2.8, 24]}, "second": {"300 K": [0.011, 0.11, 1.1, 9.3], "600 K": [0.0085, 0.085, 0.84, 7.6], "900 K": [0.007, 0.07, 0.69, 6.2]}, "third": {"300 K": [0.0089, 0.089, 0.92, 7.2], "600 K": [0.0084, 0.084, 0.82, 6.8], "900 K": [0.007, 0.07, 0.69, 6.1]}}, "fermi_level_above_the_conduction_band_bottom_eV": {"300 K": [-0.12, -0.06, 0.0, 0.11], "600 K": [-0.31, -0.19, -0.07, 0.09], "900 K": [-0.51, -0.33, -0.15, 0.05]}, "conductivity_mass_in_electron_masses": {"300 K": [1.3, 1.3, 1.3, 1.7], "600 K": [1.6, 1.6, 1.7, 2.0], "900 K": [2.0, 2.0, 2.0, 2.3]}, "seebeck_mass_in_electron_masses": {"300 K": [2.7, 2.7, 2.7, 2.8], "600 K": [2.6, 2.6, 2.6, 2.5], "900 K": [2.4, 2.4, 2.4, 2.2]}, "highest_power_factor_over_relaxation_time_1e10_W_per_m_K2_s": {"300 K": 13, "600 K": 26, "900 K": 31}, "doping_at_that_power_factor_per_cm3": {"300 K": 3e+20, "600 K": 6e+20, "900 K": 7e+20}, "seebeck_coefficient_at_that_power_factor_microvolt_per_K": {"300 K": -145, "600 K": -173, "900 K": -185}, "gap_of_these_bands_eV": 2.58}, "structure": {"cell": {"a": 6.984, "b": 7.794, "c": 11.883, "beta": 124.42}, "sites": [["Sr", "4e", 0.213, 0.1084, 0.2511], ["P", "4e", 0.1227, 0.6064, 0.0636], ["Se", "4e", 0.109, 0.1965, 0.9461], ["Se", "4e", 0.28, 0.6996, 0.959], ["Se", "4e", 0.3676, 0.0018, 0.7655]], "relaxed_in": "r²SCAN+rVV10", "starting_structure": "a measured one from the Crystallography Open Database"}, "ground_state": {"method": "r²SCAN+rVV10", "program": "dft", "energy_above_hull_meV_per_atom": 0, "magnetic_order": "none"}, "notes_on_the_results": {"notes": ["The bands have a gap of 2.58 eV, against a gap of 2.59 eV without spin–orbit coupling.", "Within 0.3 eV of their bottom, the conduction bands have minima at the zone-boundary point k = (0.5, 0, 0) (one valley) and at Γ (one valley, 0.18 eV higher). Here k is in the reciprocal axes of the conventional cell. Valleys with a barrier of under 15 meV between them count as one. Where two bands cross, the interpolation can make the crossing look like a valley.", "The sums count the calculated bands' states within 1.2 eV of the band edges, with BoltzTraP2's limit on the Fermi function's argument (fd._FD_XMAX) set to 60. For the second set, our script finds the mean squared velocity at each energy in bins of 0.005 meV, on up to eight randomly shifted k-meshes.", "BoltzTraP2 interpolated the bands from 670 k-points that symmetry leaves distinct, and misses further points near the edges by about 2 meV. The crystal's lattice planes lie up to 9.8 Å apart, so each k-point near a band edge was put on a line of 12 across the zone, at right angles to those planes. As a check, the sums were repeated with lines of half as many, and with a Fourier series that is smoother from one line to the next, each time with other random shifts. That changes the given tables of Seebeck coefficients and conductivities by 5% or less, with a coefficient's size taken as at least 86 μV/K and at most 500."]}, "run_times": {"this_property": ["r²SCAN single point (20 atoms, 24 k-points): 13 s on 4 vCPUs (AMD EPYC).", "r²SCAN single point (20 atoms, 72 k-points): 11 s on 16 vCPUs (AMD EPYC).", "r²SCAN single point with band energies, 3 runs (20 atoms, 24 k-points): from 7 s (bands at 15 k-points) to 18 s (bands at 55 k-points) on 16 vCPUs (AMD EPYC), summing to 38 s.", "r²SCAN+SOC single point with band energies, 4 runs (20 atoms, 24 k-points): from 38 s (bands at 26 k-points) to 2.0 min (bands at 86 k-points) on 16 vCPUs (AMD EPYC), summing to 5.9 min.", "r²SCAN+SOC single point with band energies, 3 runs (20 atoms, 24 k-points): from 4.0 min (bands at 140 k-points) to 8.7 min (bands at 139 k-points) on 16 vCPUs (Intel Xeon), summing to 18 min.", "BoltzTraP2, band interpolation and Boltzmann transport, 3 runs (20 atoms, 21 bands): from 16 s (526 irreducible k-points) to 23 s (670 irreducible k-points) on 4 vCPUs (AMD EPYC), summing to 55 s.", "BoltzTraP2, band interpolation and search for valleys (20 atoms, 21 bands, 257 irreducible k-points): 3 s on 4 vCPUs (AMD EPYC).", "Together these used 6.6 vCPU-hours."]}}